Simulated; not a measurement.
{"formula": "NiRhTeO6", "space_group": "P4_2nm", "property": "band gap and magnetic moments under pressure", "method": {"name": "r²SCAN+U (U = 2.4 eV on Ni), from cells of slightly less and more volume with the shape and atoms relaxed, at 0 K", "program": "dft", "known_error": "In our tests of r²SCAN on nine mostly stiff crystals without moments, the gap's dE/d ln V was on average 1.0 eV from the measured one and its dE/dP 7 meV per GPa, though a soft crystal's error per GPa can be many times that, and those tests say nothing of a magnet's slopes."}, "notes": ["The slopes leave out spin–orbit coupling, which can change them.", "The remaining notes are on the crystal's structure and ground state.", "The magnetic orders were compared without spin–orbit coupling, which is strong on Rh, and can change which is lowest.", "r²SCAN+U can choose the wrong magnetic order, or give one to a crystal that really has none."], "caution": "Some of these results are doubtful; see the notes after them.", "structure": {"cell": {"a": 4.571, "c": 9.202}, "sites": [["Ni", "2a", 0, 0, 0], ["Rh", "2a", 0, 0, 0.3333], ["Te", "2a", 0, 0, 0.667], ["O", "4c", 0.1907, 0.1907, 0.5031], ["O", "4c", 0.1962, 0.1962, 0.8298], ["O", "4c", 0.2003, 0.2003, 0.1677]], "relaxed_in": "r²SCAN+U (U = 2.4 eV on Ni)", "starting_structure": "a calculated one from the Alexandria database"}, "values": {"gap_slope_with_pressure_meV_per_GPa": 0.9, "gap_slope_with_log_volume_eV": -0.18, "least_direct_gap_slope_with_log_volume_eV": -0.92, "log_moment_slope_with_log_volume": 0.0, "hydrostatic_bulk_modulus_GPa": 210}, "ground_state": {"method": "r²SCAN+U", "program": "dft", "energy_above_hull_meV_per_atom": 20, "band_gap_eV": 0.17, "band_gap_with_spin_orbit_eV": 0.18, "magnetic_order": "ferromagnetic", "kind_of_order_is_decided_in_this_method": false}, "notes_on_the_results": {"notes": ["With 1% less and more volume (steps of 0.01 in ln V), and the shape and atoms relaxed, in the same magnetic order, the pressure changes by +2.15 and −2.05 GPa, which is a bulk modulus of 210 GPa. Each 1% of volume changes a by 0.39% and c by 0.22%.", "The r²SCAN+U gap changes by +2 meV when squeezed and by −2 meV when stretched, so dE/d ln V is −0.18 eV and dE/dP is 0.9 meV per GPa.", "The least direct gap changes by +9 meV when squeezed and by −9 meV when stretched, so its dE/d ln V is −0.92 eV and its dE/dP is 4.3 meV per GPa.", "The integral of the spin density's size, which is 0.34 μB per atom, changes by 0.00% when squeezed and by +0.01% when stretched, so d ln m/d ln V is 0.00. The net moment doesn't change.", "A slope of under 1 eV in the volume is within the method's error, so even its sign is unsure.", "The remaining notes are on the crystal's structure and ground state.", "The magnetic order is undecided, since the lowest states are too close to rank with confidence.", "The gap depends on the order: in r²SCAN+U and on the same k-points, another state, with opposed spins and no net moment, has a gap that is 0.07 eV wider.", "The crystal has moments on Rh, which has no U, and in our tests on such compounds so narrow a gap in r²SCAN+U was typically a seventh of HSE06's."]}, "run_times": {"this_property": ["r²SCAN+U relaxation in a fixed cell, 5 runs (18 atoms, 192 k-points, spin-polarised): from 18 s (1 step) to 75 s (5 steps) on 16 vCPUs, summing to 3.0 min.", "r²SCAN+U single point with band energies, 3 runs (18 atoms, 192 k-points, bands at 75 k-points, spin-polarised): 20 to 24 s each on 16 vCPUs, summing to 68 s.", "Together these used 66 vCPU-minutes."]}}